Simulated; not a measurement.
{"formula": "CePt2B", "space_group": "P6_222", "property": "optical response and colour of a metal", "method": {"name": "r²SCAN", "program": "dft", "known_error": "In our tests on 21 metals, its reflectance near 633 nm missed the measured one by 4 percentage points in the median, but by 19 to 28 in copper, TiN and AuAl₂, and in an earlier test by 38 in VN."}, "notes": ["The spectrum is that of independent particles, without local fields or spin–orbit coupling. The free electrons' damping isn't calculated, but taken as 0.1 eV. The transitions between bands are smeared by 0.1 eV, and their lifetimes, which would smooth peaks and dips, are left out.", "A reflectance is a flat surface's at normal incidence, and the colour is that of its mirror reflection in daylight. They and ε are means over polarisations. The film is free-standing and has that mean ε, and the sunlight is AM1.5G. The sphere is far smaller than the wavelength, and a value for a range is a mean over photon energy.", "These are the figures of the magnetic order that is given, and can change much with that order. The plasma energy and colour can be far off if the moments are false. Correlation, which makes the electrons of a narrow f band heavier, is left out, so the real plasma energies are probably lower. r²SCAN misplaces the f levels of Ce, so the transitions from or to them are unreliable.", "The lowest plasmon is taken as the first energy at which ε₁ rises through zero with an ε₂ under 2, or under 5 if that zero is sharp. The strongest peak of energy loss can lie far higher. Over 8 eV ε₁ often grazes zero, so the plasmon can be many eV wide, and another zero could have counted. Its energy hasn't been tested against measurement.", "The remaining notes are on the crystal's structure and ground state.", "r²SCAN leaves the 4f electron of trivalent Ce at the Fermi level, which can make an insulator a metal. A partly filled 4f shell has several states in r²SCAN, and a calculation can end in one that is up to 0.1 eV per atom above the lowest.", "r²SCAN can give a metal moments that are too large, or that the real one lacks, and can choose the wrong order."], "caution": "The crystal's structure or ground state is in some doubt; see the notes after the results.", "values": {"unscreened_plasma_energy_of_free_electrons_eV": 2.29, "least_unscreened_plasma_energy_over_polarisations_eV": 1.95, "polarisation_of_plasmon_and_onset": "along c", "lowest_plasmon_eV": 11.94, "interband_onset_eV": null, "reflectance_percent": {"450 nm": 44, "550 nm": 46, "633 nm": 49, "650 nm": 50}, "permittivity_at_633_nm": {"ε1": 1.7, "ε2": 16}, "interband_ε2": {"0.5 eV": 51, "0.75 eV": 36, "1 eV": 37, "1.25 eV": 32, "1.5 eV": 25, "2 eV": 16, "3 eV": 14, "5 eV": 9.9}, "colour_CIELAB": {"L*": 73, "a*": 2, "b*": 2, "C*": 3}, "sunlight_absorbed_by_an_opaque_piece_percent": 47, "daylight_through_a_10_nm_film_percent": 29, "width_of_hyperbolic_range_eV": 0.0, "absorption_of_a_small_sphere_in_water_um2_per_um3": {"400 to 700 nm": 14, "700 to 1350 nm": 4.9}, "mean_interband_ε2_from_800_to_2500_nm": 35}, "structure": {"cell": {"a": 5.481, "c": 7.972}, "sites": [["Ce", "3c", 0.5, 0, 0], ["Pt", "6i", 0.1533, 0.3066, 0], ["B", "3d", 0.5, 0, 0.5]], "relaxed_in": "r²SCAN", "starting_structure": "a measured one from the Crystallography Open Database"}, "ground_state": {"method": "r²SCAN", "program": "dft", "energy_above_hull_meV_per_atom": 0, "magnetic_order": "ferromagnetic", "kind_of_order_is_decided_in_this_method": false}, "notes_on_the_results": {"notes": ["The free electrons' plasma energy is 2.29 eV (1.9 across c and 2.9 along c). The plasmon is given for light polarised along c, where the crystal conducts best. That polarisation's ε₁ first rises through zero at 0.37 eV, but with an ε₂ of 72 that is too damped to count as a plasmon. The lowest zero that is sharp, or has little loss, is the plasmon at 11.94 eV.", "For light polarised along c, the ε₂ of the transitions between bands is already over 1 at 0.3 eV, the lowest energy that is looked at, so no onset is given. A clear window, in which it stays under 1 just above the plasmon, is looked for only where the plasmon lies under 5 eV.", "The absorption of a small sphere of it in water has no strong, clear peak between 0.5 and 5 eV, but rises to 52 μm² per μm³ by 5 eV. The sphere's plasmon needs ε₁ near −3.5 and a small ε₂.", "From 1.04 eV to 1.95 eV, ε₁ is negative for one polarisation and positive for another, and that is the widest of several such stretches. But to count as hyperbolic it has to be larger in size than ε₂ in both, and no such range is 0.05 eV wide. Within that stretch it comes nearest at 1.40 eV, where ε is 5.6 + 29i across c and −5.0 + 25i along c.", "The remaining notes are on the crystal's structure and ground state.", "The magnetic order is undecided, since the lowest states are too close to rank with confidence.", "The magnetic order is in doubt, since the runs that ranked the orders may have filled the orbitals differently.", "Spin–orbit coupling takes the ground state's density of states at the Fermi level from 0.36 to 0.04 per eV per atom."]}, "run_times": {"this_property": ["r²SCAN single point with independent-particle optics (12 atoms, 567 k-points, 128 empty bands, spin-polarised): 40 min on 16 vCPUs (AMD EPYC)."]}}